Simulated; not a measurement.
{"series": "Core levels of the products of the adsorption of MoF6 on bare oxides", "what_changes": "the oxide", "about": "These values are gathered from the members' own records, and the series may have further members that aren't given here. A pair of members is compared in the methods that have both. The methods disagree on it if two put it in opposite orders, each by more than any stated margin, and it's otherwise too close to tell if one is within that margin. Signs are counted likewise. A percentage is null where the mean size is within the margin. Agreement between methods doesn't show that they're right.", "quantities": [{"quantity": "Mo 3d5/2 binding energy from the clean face's vacuum level, in eV", "methods_and_checks": ["Plane-wave PAW DFT in VASP 6.6.1, as the difference of total energies with and without a core hole, corrected on a surface for the hole's periodic images. Each functional takes the same structure, which r²SCAN+rVV10 in our DFT code relaxed, mostly from a learned potential's proposal. Each element's binding energies are tied to one measured line, so the functionals' agreement on their size shows little, and it's their changes between members that test them. The runs have a frozen core, and on our test molecules r²SCAN's 2p shifts of Al, Si, P and S were on average 6 to 7% larger than all-electron PySCF's, by up to 0.6 eV, and some metals' were off by as large a share or more. A small shift whose initial- and final-state parts nearly cancel can be off by a larger one. A member with unlike atoms of an element gives the sort that its note names. Unless the quantity names an element, that atom can be of another element from one member to the next, as the one that binds comes first. Outside metals each face has its own zero, its vacuum level, so a change of binding energy between faces includes that of their potentials, and spectra wouldn't show it as it stands. Members can differ in their site and coverage, and their own records have the known errors."], "members": [{"member": "bare α-Al₂O₃(0001)", "note": "3d5/2 of Mo in F4Mo, bonded to 4 F, and to 3 O of the surface; its own record has a doubt; its sort is unchecked against measurements. Its energy was slow to settle, probably as electrons drifted into a level that the hole pulls down, so every functional's value may include some or all of that transfer. Its values, but for PBEsol's, are from a second start, which stops sooner, with less transfer of electrons, and where a transfer is real the first may be the better.", "r²SCAN": 239.28, "HSE06": 240.41, "PBEsol": 238.6}, {"member": "bare anatase TiO₂(101)", "note": "3d5/2 of Mo in F5Mo, bonded to 5 F, and to O of the surface; its own record has a doubt; its sort is unchecked against measurements. Its energy was slow to settle, probably as electrons drifted into a level that the hole pulls down, so every functional's value may include some or all of that transfer. Its values, but for PBEsol's, are from a second start, which stops sooner, with less transfer of electrons, and where a transfer is real the first may be the better.", "HSE06": 241.23, "PBEsol": 239.33}, {"member": "bare bixbyite In₂O₃(111)", "note": "3d5/2 of Mo in F5Mo, bonded to 5 F, and to O of the surface; its own record has a doubt; its sort is unchecked against measurements. Its energy was slow to settle, probably as electrons drifted into a level that the hole pulls down, so every functional's value may include some or all of that transfer. Its values, but for PBEsol's, are from a second start, which stops sooner, with less transfer of electrons, and where a transfer is real the first may be the better.", "HSE06": 240.21, "PBEsol": 238.45}, {"member": "bare rutile SnO₂(110)", "note": "3d5/2 of Mo in F5Mo, bonded to 5 F, and to O of the surface; its own record has a doubt; its sort is unchecked against measurements. Its energy was slow to settle, probably as electrons drifted into a level that the hole pulls down, so every functional's value may include some or all of that transfer. Its values, but for PBEsol's, are from a second start, which stops sooner, with less transfer of electrons, and where a transfer is real the first may be the better.", "HSE06": 241.9, "PBEsol": 239.79}, {"member": "bare monoclinic HfO₂(-111)", "note": "3d5/2 of Mo in F5Mo, bonded to 5 F, and to 2 O of the surface; its own record has a doubt; its sort is unchecked against measurements. Its energy was slow to settle, probably as electrons drifted into a level that the hole pulls down, so every functional's value may include some or all of that transfer. Its values, but for PBEsol's, are from a second start, which stops sooner, with less transfer of electrons, and where a transfer is real the first may be the better.", "r²SCAN": 239.73, "HSE06": 240.81, "PBEsol": 239.08}]}, {"quantity": "shift from free MoF6's Mo bonded to 6 F, in eV", "methods_and_checks": ["Plane-wave PAW DFT in VASP 6.6.1, as the difference of total energies with and without a core hole, corrected on a surface for the hole's periodic images. Each functional takes the same structure, which r²SCAN+rVV10 in our DFT code relaxed, mostly from a learned potential's proposal. Each element's binding energies are tied to one measured line, so the functionals' agreement on their size shows little, and it's their changes between members that test them. The runs have a frozen core, and on our test molecules r²SCAN's 2p shifts of Al, Si, P and S were on average 6 to 7% larger than all-electron PySCF's, by up to 0.6 eV, and some metals' were off by as large a share or more. A small shift whose initial- and final-state parts nearly cancel can be off by a larger one. A member with unlike atoms of an element gives the sort that its note names. Unless the quantity names an element, that atom can be of another element from one member to the next, as the one that binds comes first. Outside metals each face has its own zero, its vacuum level, so a change of binding energy between faces includes that of their potentials, and spectra wouldn't show it as it stands. Members can differ in their site and coverage, and their own records have the known errors."], "members": [{"member": "bare α-Al₂O₃(0001)", "note": "3d5/2 of Mo in F4Mo, bonded to 4 F, and to 3 O of the surface; counted from free MoF6's Mo bonded to 6 F; its own record has a doubt; its sort is unchecked against measurements. Its energy was slow to settle, probably as electrons drifted into a level that the hole pulls down, so every functional's value may include some or all of that transfer. Its values, but for PBEsol's, are from a second start, which stops sooner, with less transfer of electrons, and where a transfer is real the first may be the better.", "r²SCAN": -4.39, "HSE06": -4.42, "PBEsol": -4.31}, {"member": "bare anatase TiO₂(101)", "note": "3d5/2 of Mo in F5Mo, bonded to 5 F, and to O of the surface; counted from free MoF6's Mo bonded to 6 F; its own record has a doubt; its sort is unchecked against measurements. Its energy was slow to settle, probably as electrons drifted into a level that the hole pulls down, so every functional's value may include some or all of that transfer. Its values, but for PBEsol's, are from a second start, which stops sooner, with less transfer of electrons, and where a transfer is real the first may be the better.", "HSE06": -3.6, "PBEsol": -3.58}, {"member": "bare bixbyite In₂O₃(111)", "note": "3d5/2 of Mo in F5Mo, bonded to 5 F, and to O of the surface; counted from free MoF6's Mo bonded to 6 F; its own record has a doubt; its sort is unchecked against measurements. Its energy was slow to settle, probably as electrons drifted into a level that the hole pulls down, so every functional's value may include some or all of that transfer. Its values, but for PBEsol's, are from a second start, which stops sooner, with less transfer of electrons, and where a transfer is real the first may be the better.", "r²SCAN": -4.58, "HSE06": -4.62, "PBEsol": -4.46}, {"member": "bare rutile SnO₂(110)", "note": "3d5/2 of Mo in F5Mo, bonded to 5 F, and to O of the surface; counted from free MoF6's Mo bonded to 6 F; its own record has a doubt; its sort is unchecked against measurements. Its energy was slow to settle, probably as electrons drifted into a level that the hole pulls down, so every functional's value may include some or all of that transfer. Its values, but for PBEsol's, are from a second start, which stops sooner, with less transfer of electrons, and where a transfer is real the first may be the better.", "HSE06": -2.92, "PBEsol": -3.12}, {"member": "bare monoclinic HfO₂(-111)", "note": "3d5/2 of Mo in F5Mo, bonded to 5 F, and to 2 O of the surface; counted from free MoF6's Mo bonded to 6 F; its own record has a doubt; its sort is unchecked against measurements. Its energy was slow to settle, probably as electrons drifted into a level that the hole pulls down, so every functional's value may include some or all of that transfer. Its values, but for PBEsol's, are from a second start, which stops sooner, with less transfer of electrons, and where a transfer is real the first may be the better.", "r²SCAN": -3.94, "HSE06": -4.02, "PBEsol": -3.83}]}, {"quantity": "F 1s binding energy from the clean face's vacuum level, in eV", "methods_and_checks": ["Plane-wave PAW DFT in VASP 6.6.1, as the difference of total energies with and without a core hole, corrected on a surface for the hole's periodic images. Each functional takes the same structure, which r²SCAN+rVV10 in our DFT code relaxed, mostly from a learned potential's proposal. Each element's binding energies are tied to one measured line, so the functionals' agreement on their size shows little, and it's their changes between members that test them. The runs have a frozen core, and on our test molecules r²SCAN's 2p shifts of Al, Si, P and S were on average 6 to 7% larger than all-electron PySCF's, by up to 0.6 eV, and some metals' were off by as large a share or more. A small shift whose initial- and final-state parts nearly cancel can be off by a larger one. A member with unlike atoms of an element gives the sort that its note names. Unless the quantity names an element, that atom can be of another element from one member to the next, as the one that binds comes first. Outside metals each face has its own zero, its vacuum level, so a change of binding energy between faces includes that of their potentials, and spectra wouldn't show it as it stands. Members can differ in their site and coverage, and their own records have the known errors."], "members": [{"member": "bare α-Al₂O₃(0001)", "note": "1s of F in F4Mo, bonded to Mo, and to Al of the surface; its sort is unchecked against measurements", "r²SCAN": 691.08, "HSE06": 691.08, "PBEsol": 691.04}, {"member": "bare anatase TiO₂(101)", "note": "1s of F, bonded to Ti of the surface; its sort is unchecked against measurements", "r²SCAN": 689.46, "HSE06": 689.48, "PBEsol": 689.43}, {"member": "bare wurtzite ZnO(10-10)", "note": "1s of F, bonded to 3 Zn of the surface; its sort is unchecked against measurements", "r²SCAN": 690.33, "HSE06": 690.25, "PBEsol": 690.23}, {"member": "bare β-Ga₂O₃(010)", "note": "1s of F, bonded to 2 Ga of the surface; its sort is unchecked against measurements", "r²SCAN": 691.26, "HSE06": 691.19, "PBEsol": 691.2}, {"member": "bare bixbyite Y₂O₃(111)", "note": "1s of F, bonded to 3 Y of the surface; its sort is unchecked against measurements", "r²SCAN": 688.71, "HSE06": 688.61, "PBEsol": 688.72}, {"member": "bare bixbyite In₂O₃(111)", "note": "1s of F, bonded to 3 In of the surface; its sort is unchecked against measurements", "r²SCAN": 689.65, "HSE06": 689.53, "PBEsol": 689.59}, {"member": "bare rutile SnO₂(110)", "note": "1s of F, bonded to Sn of the surface; its sort is unchecked against measurements", "r²SCAN": 689.74, "HSE06": 689.73, "PBEsol": 689.58}, {"member": "bare hexagonal La₂O₃(0001)", "note": "1s of F, bonded to 4 La of the surface; its own record has a doubt; its sort is unchecked against measurements. Its energy was slow to settle, as La₂O₃'s is without a hole too.", "r²SCAN": 689.2, "HSE06": 689.19, "PBEsol": 689.18}, {"member": "bare monoclinic HfO₂(-111)", "note": "1s of F, bonded to Hf of the surface; its sort is unchecked against measurements", "r²SCAN": 689.09, "HSE06": 688.98, "PBEsol": 689.11}], "agreement": {"margin": 0.1, "all methods": {"on_each_member's_sign": {"agree": 9, "disagree": 0}, "on_each_pair's_order": {"agree": 33, "disagree": 0, "too_close_to_tell": 3}}, "HSE06 against r²SCAN": {"on_each_member's_sign": {"agree": 9, "disagree": 0}, "on_each_pair's_order": {"agree": 34, "disagree": 0, "too_close_to_tell": 2}, "mean_difference": -0.0533, "mean_absolute_difference_as_percent_of_the_mean_size": 0.0, "mean_absolute_difference_in_changes_between_members_as_percent_of_their_mean_size": 6.1}, "PBEsol against r²SCAN": {"on_each_member's_sign": {"agree": 9, "disagree": 0}, "on_each_pair's_order": {"agree": 34, "disagree": 0, "too_close_to_tell": 2}, "mean_difference": -0.0489, "mean_absolute_difference_as_percent_of_the_mean_size": 0.0, "mean_absolute_difference_in_changes_between_members_as_percent_of_their_mean_size": 6.2}}}, {"quantity": "shift from free MoF6's F bonded to Mo, in eV", "methods_and_checks": ["Plane-wave PAW DFT in VASP 6.6.1, as the difference of total energies with and without a core hole, corrected on a surface for the hole's periodic images. Each functional takes the same structure, which r²SCAN+rVV10 in our DFT code relaxed, mostly from a learned potential's proposal. Each element's binding energies are tied to one measured line, so the functionals' agreement on their size shows little, and it's their changes between members that test them. The runs have a frozen core, and on our test molecules r²SCAN's 2p shifts of Al, Si, P and S were on average 6 to 7% larger than all-electron PySCF's, by up to 0.6 eV, and some metals' were off by as large a share or more. A small shift whose initial- and final-state parts nearly cancel can be off by a larger one. A member with unlike atoms of an element gives the sort that its note names. Unless the quantity names an element, that atom can be of another element from one member to the next, as the one that binds comes first. Outside metals each face has its own zero, its vacuum level, so a change of binding energy between faces includes that of their potentials, and spectra wouldn't show it as it stands. Members can differ in their site and coverage, and their own records have the known errors."], "members": [{"member": "bare α-Al₂O₃(0001)", "note": "1s of F in F4Mo, bonded to Mo, and to Al of the surface; counted from free MoF6's F bonded to Mo; its sort is unchecked against measurements", "r²SCAN": -2.06, "HSE06": -2.13, "PBEsol": -2.06}, {"member": "bare anatase TiO₂(101)", "note": "1s of F, bonded to Ti of the surface; counted from free MoF6's F bonded to Mo; its sort is unchecked against measurements", "r²SCAN": -3.68, "HSE06": -3.73, "PBEsol": -3.66}, {"member": "bare wurtzite ZnO(10-10)", "note": "1s of F, bonded to 3 Zn of the surface; counted from free MoF6's F bonded to Mo; its sort is unchecked against measurements", "r²SCAN": -2.81, "HSE06": -2.96, "PBEsol": -2.87}, {"member": "bare β-Ga₂O₃(010)", "note": "1s of F, bonded to 2 Ga of the surface; counted from free MoF6's F bonded to Mo; its sort is unchecked against measurements", "r²SCAN": -1.88, "HSE06": -2.02, "PBEsol": -1.9}, {"member": "bare bixbyite Y₂O₃(111)", "note": "1s of F, bonded to 3 Y of the surface; counted from free MoF6's F bonded to Mo; its sort is unchecked against measurements", "r²SCAN": -4.43, "HSE06": -4.6, "PBEsol": -4.38}, {"member": "bare bixbyite In₂O₃(111)", "note": "1s of F, bonded to 3 In of the surface; counted from free MoF6's F bonded to Mo; its sort is unchecked against measurements", "r²SCAN": -3.49, "HSE06": -3.68, "PBEsol": -3.51}, {"member": "bare rutile SnO₂(110)", "note": "1s of F, bonded to Sn of the surface; counted from free MoF6's F bonded to Mo; its sort is unchecked against measurements", "r²SCAN": -3.41, "HSE06": -3.48, "PBEsol": -3.52}, {"member": "bare hexagonal La₂O₃(0001)", "note": "1s of F, bonded to 4 La of the surface; counted from free MoF6's F bonded to Mo; its own record has a doubt; its sort is unchecked against measurements. Its energy was slow to settle, as La₂O₃'s is without a hole too.", "r²SCAN": -3.95, "HSE06": -4.02, "PBEsol": -3.92}, {"member": "bare monoclinic HfO₂(-111)", "note": "1s of F, bonded to Hf of the surface; counted from free MoF6's F bonded to Mo; its sort is unchecked against measurements", "r²SCAN": -4.05, "HSE06": -4.23, "PBEsol": -3.98}], "agreement": {"margin": 0.1, "all methods": {"on_each_member's_sign": {"agree": 9, "disagree": 0}, "on_each_pair's_order": {"agree": 33, "disagree": 0, "too_close_to_tell": 3}}, "HSE06 against r²SCAN": {"on_each_member's_sign": {"agree": 9, "disagree": 0}, "on_each_pair's_order": {"agree": 33, "disagree": 0, "too_close_to_tell": 3}, "mean_difference": -0.121, "mean_absolute_difference_as_percent_of_the_mean_size": 3.7, "mean_absolute_difference_in_changes_between_members_as_percent_of_their_mean_size": 6.3}, "PBEsol against r²SCAN": {"on_each_member's_sign": {"agree": 9, "disagree": 0}, "on_each_pair's_order": {"agree": 34, "disagree": 0, "too_close_to_tell": 2}, "mean_difference": -0.00444, "mean_absolute_difference_as_percent_of_the_mean_size": 1.3, "mean_absolute_difference_in_changes_between_members_as_percent_of_their_mean_size": 6.4}}}, {"quantity": "shift from the substrate's own line, of a surface atom that the species has changed, in eV", "methods_and_checks": ["Plane-wave PAW DFT in VASP 6.6.1, as the difference of total energies with and without a core hole, corrected on a surface for the hole's periodic images. Each functional takes the same structure, which r²SCAN+rVV10 in our DFT code relaxed, mostly from a learned potential's proposal. Each element's binding energies are tied to one measured line, so the functionals' agreement on their size shows little, and it's their changes between members that test them. The runs have a frozen core, and on our test molecules r²SCAN's 2p shifts of Al, Si, P and S were on average 6 to 7% larger than all-electron PySCF's, by up to 0.6 eV, and some metals' were off by as large a share or more. A small shift whose initial- and final-state parts nearly cancel can be off by a larger one. A member with unlike atoms of an element gives the sort that its note names. Unless the quantity names an element, that atom can be of another element from one member to the next, as the one that binds comes first. Outside metals each face has its own zero, its vacuum level, so a change of binding energy between faces includes that of their potentials, and spectra wouldn't show it as it stands. Members can differ in their site and coverage, and their own records have the known errors."], "members": [{"member": "bare α-Al₂O₃(0001)", "note": "1s of surface O bonded to 2 Al, and to Mo of the species; its own record has a doubt; its sort is unchecked against measurements. Its energy was slow to settle, probably as electrons drifted into a level that the hole pulls down, so every functional's value may include some or all of that transfer. Its values, but for PBEsol's, are from a second start, which stops sooner, with less transfer of electrons, and where a transfer is real the first may be the better.", "r²SCAN": 1.71, "HSE06": 1.9, "PBEsol": 1.58}, {"member": "bare anatase TiO₂(101)", "note": "2p3/2 of surface Ti bonded to 4 O, and to F of the species; its own record has a doubt; its sort is unchecked against measurements. Its energy was slow to settle, probably as electrons drifted into a level that the hole pulls down, so every functional's value may include some or all of that transfer.", "HSE06": 0.13, "PBEsol": 0.14}, {"member": "bare wurtzite ZnO(10-10)", "note": "2p3/2 of surface Zn bonded to 2 O, and to 2 F of the species; its sort is unchecked against measurements", "r²SCAN": 0.94, "HSE06": 1.01, "PBEsol": 0.87}, {"member": "bare β-Ga₂O₃(010)", "note": "2p3/2 of surface Ga bonded to 3 O, and to F of the species; the mean of 1 at -0.49 and 2 at 0.25 in r²SCAN; its sort is unchecked against measurements", "r²SCAN": 0.01, "HSE06": 0.01, "PBEsol": 0.03}, {"member": "bare bixbyite Y₂O₃(111)", "note": "3d5/2 of surface Y bonded to 5 O, and to 2 F of the species; its sort is unchecked against measurements", "r²SCAN": 0.43, "HSE06": 0.47, "PBEsol": 0.4}, {"member": "bare bixbyite In₂O₃(111)", "note": "3d5/2 of surface In bonded to 5 O, and to F of the species; its sort is unchecked against measurements", "r²SCAN": 0.2, "HSE06": 0.21, "PBEsol": 0.2}, {"member": "bare rutile SnO₂(110)", "note": "3d5/2 of surface Sn bonded to 5 O, and to F of the species; the mean of 1 at 0.08 and 1 at 0.66 in r²SCAN; its own record has a doubt; its sort is unchecked against measurements. At least one line's energy was slow to settle, probably as electrons drifted into a level that the hole pulls down, so every functional's value may include some or all of that transfer.", "HSE06": 0.4, "PBEsol": 0.34}, {"member": "bare hexagonal La₂O₃(0001)", "note": "1s of surface O bonded to Mo of the species; its own record has a doubt; its sort is unchecked against measurements. Its energy was slow to settle, as La₂O₃'s is without a hole too. Its values, but for PBEsol's, are from a second start, which stops sooner, with less transfer of electrons, and where a transfer is real the first may be the better.", "PBEsol": 3.3}, {"member": "bare monoclinic HfO₂(-111)", "note": "4f7/2 of surface Hf bonded to 6 O, and to F of the species; its sort is unchecked against measurements", "r²SCAN": 0.06, "HSE06": 0.08, "PBEsol": 0.04}]}]}